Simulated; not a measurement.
{"formula": "Zn2Te3O8", "space_group": "C2/c", "property": "relaxed structure and ground state", "method": {"name": "r²SCAN+rVV10", "program": "dft", "spin_orbit_shift_from": {"band gap": "r²SCAN+rVV10+SOC", "formation energy": "r²SCAN+rVV10+SOC"}, "in_general": "The crystal is relaxed with density functional theory in a plane-wave PAW code, using r²SCAN+rVV10, with spin. That is r²SCAN, a meta-GGA functional, with the nonlocal rVV10 term for dispersion forces. DFT starts from a learned potential's guess (PET-MAD or PET-OMat) where that lies near the starting structure, and from the starting structure too where the guess goes far. A few collinear magnetic orders are tried wherever a moment survives, and the relaxation keeps the starting symmetry unless such an order lowers it. All this is at 0 K, for perfectly ordered crystals, without zero-point energy, spin–orbit coupling or a Hubbard U."}, "values": {"volume_Å3_per_atom": 14.39, "density_g_per_cm3": 5.69, "formation_energy_eV_per_atom": -1.327, "cohesive_energy_eV_per_atom": 3.92, "band_gap_eV": 3.72, "least_direct_gap_eV": 3.75, "formation_energy_with_spin_orbit_eV_per_atom": -1.314, "band_gap_with_spin_orbit_eV": 3.7, "magnetic_order": "none"}, "structure": {"cell": {"a": 12.576, "b": 5.16, "c": 11.692, "beta": 99.48}, "sites": [["Zn", "8f", 0.2286, 0.2137, 0.3449], ["Te", "4e", 0, 0.8528, 0.25], ["Te", "8f", 0.1349, 0.2022, 0.0523], ["O", "8f", 0.0815, 0.0806, 0.3555], ["O", "8f", 0.1127, 0.1135, 0.6386], ["O", "8f", 0.1958, 0.382, 0.1881], ["O", "8f", 0.2351, 0.517, 0.4645]], "relaxed_in": "r²SCAN+rVV10", "starting_structure": "a measured one from the Crystallography Open Database", "before_relaxation": {"space_group": "C2/c", "cell": {"a": 12.71, "b": 5.21, "c": 11.82, "beta": 100}, "sites": [["Zn", "8f", 0.228, 0.2112, 0.3455], ["Te", "4e", 0, 0.8615, 0.25], ["Te", "8f", 0.1368, 0.196, 0.0544], ["O", "8f", 0.0788, 0.072, 0.356], ["O", "8f", 0.112, 0.12, 0.638], ["O", "8f", 0.197, 0.376, 0.1883], ["O", "8f", 0.239, 0.5, 0.465]]}}, "measured": ["Measured at an unlisted temperature: a = 12.710 Å, b = 5.210 Å, c = 11.820 Å and β = 100.00° (Naturwissenschaften 53, 273, 1966; COD 1528555). The relaxed volume is 2.9% smaller. In the measured cell, the relaxed fractional coordinates put every atom within 0.11 Å of its measured place."], "notes_on_the_results": {"notes": ["Relaxed Zn₂Te₃O₈: space group C2/c, 26 atoms in the primitive cell, 14.39 Å³ per atom, 5.69 g/cm³", "Neighbours: Zn has 6 O (5 at 2.00 to 2.17 and 1 at 2.50 Å) [ZnO₆ octahedron, uneven bonds, angles 72 to 105°]. Te1 has 4 O (2 at 1.88 and 2 at 2.08 Å). Te2 has 4 O (3 at 1.89 to 1.96 and 1 at 2.27 Å). O1 has 1 Te at 1.88 Å and 1 Zn at 2.00 Å (Te–O–Zn 126°). O2 has 2 Te at 1.96 and 2.08 Å and 1 Zn at 2.17 Å. O3 has 1 Te at 1.89 Å and 2 Zn at 2.01 and 2.03 Å. O4 has 2 Te at 1.93 and 2.27 Å and 2 Zn at 2.09 and 2.50 Å. The shortest Zn–Zn distance is 3.50 Å.", "Formation energy: −1.327 eV per atom, from hcp Zn (space group P6_3/mmc), trigonal Te (space group P3_121) and O₂ molecules.", "Magnetism: no moments survive from a start with parallel spins.", "Band gap (r²SCAN+rVV10): 3.72 eV, indirect, from a point near k = (1, 0.2, 0) to the zone-boundary point k = (1, 0, 0). At their nearest, the two edges' k-points lie 0.24 Å⁻¹ apart. The least direct gap is 3.75 eV, at a point near k = (1, 0.13, 0). Here k is in the reciprocal axes of the conventional cell.", "Band gap in r²SCAN+rVV10, with spin–orbit coupling: 3.70 eV, against 3.72 eV without it. With it the least direct gap is 3.73 eV.", "In r²SCAN+rVV10 the coupling raises the formation energy by 0.013 eV per atom, to −1.314."]}, "run_times": {"this_calculation": ["r²SCAN+rVV10 single point, 2 runs (26 atoms): 6 s (24 k-points, spin-polarised) and 12 s (98 k-points) on 16 vCPUs.", "r²SCAN+rVV10 single point (26 atoms, 24 k-points): 7 s on 4 vCPUs (AMD EPYC).", "r²SCAN+rVV10 relaxation (26 atoms, 24 k-points, 8 steps): 23 s on 16 vCPUs (Intel Xeon).", "r²SCAN+rVV10 single point with band energies, 2 runs (26 atoms, 24 k-points): 5 s (bands at 24 k-points) and 10 s (bands at 64 k-points) on 16 vCPUs (AMD EPYC).", "r²SCAN+rVV10+SOC single point with band energies (26 atoms, 24 k-points, bands at 12 k-points): 14 s on 16 vCPUs (AMD EPYC).", "Together these used 19 vCPU-minutes."]}}